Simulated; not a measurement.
{"formula": "Ca2Ag4Ga3Sn", "space_group": "P-4m2", "property": "optical response and colour of a metal", "method": {"name": "r²SCAN", "program": "dft", "known_error": "In our tests on 21 metals, its reflectance near 633 nm missed the measured one by 4 percentage points in the median, but by 19 to 28 in copper, TiN and AuAl₂, and in an earlier test by 38 in VN."}, "notes": ["The spectrum is that of independent particles, without local fields or spin–orbit coupling. The free electrons' damping isn't calculated, but taken as 0.1 eV. The transitions between bands are smeared by 0.1 eV, and their lifetimes, which would smooth peaks and dips, are left out.", "A reflectance is a flat surface's at normal incidence, and the colour is that of its mirror reflection in daylight. They and ε are means over polarisations. The film is free-standing and has that mean ε, and the sunlight is AM1.5G. The sphere is far smaller than the wavelength, and a value for a range is a mean over photon energy. The dip is the lowest clear local minimum from 390 to 750 nm, and its place is only rough.", "r²SCAN puts the filled d bands of Ag too high, so any transitions from them begin too low, in a true metal by some tenths of an eV.", "The lowest plasmon is taken as the first energy at which ε₁ rises through zero with an ε₂ under 2, or under 5 if that zero is sharp. The strongest peak of energy loss can lie far higher. Over 8 eV ε₁ often grazes zero, so the plasmon can be many eV wide, and another zero could have counted. Its energy hasn't been tested against measurement.", "The remaining notes are on the crystal's structure and ground state.", "r²SCAN puts grey tin, the reference for Sn, about 0.1 eV per atom too far below white tin, the metal (against the real difference in Mehl et al., arXiv:2010.07168). So a metal's formation energy can be about 0.1 eV too high for each Sn atom, as our fit to measured intermetallics also finds, with a wide scatter. That changes its energy above the hull only where elemental Sn is a competing phase."], "structure": {"cell": {"a": 4.42, "c": 11.019}, "sites": [["Ca", "2g", 0, 0.5, 0.2402], ["Ag", "1a", 0, 0, 0], ["Ag", "1b", 0.5, 0.5, 0], ["Ag", "2g", 0, 0.5, 0.6492], ["Ga", "1c", 0.5, 0.5, 0.5], ["Ga", "2g", 0, 0.5, 0.877], ["Sn", "1d", 0, 0, 0.5]], "relaxed_in": "r²SCAN", "starting_structure": "a calculated one from the Alexandria database"}, "values": {"unscreened_plasma_energy_of_free_electrons_eV": 5.49, "least_unscreened_plasma_energy_over_polarisations_eV": 3.09, "polarisation_of_plasmon_and_onset": "across c", "lowest_plasmon_eV": 11.0, "interband_onset_eV": null, "reflectance_percent": {"450 nm": 52, "550 nm": 71, "633 nm": 74, "650 nm": 74}, "permittivity_at_633_nm": {"ε1": -14, "ε2": 12}, "dip_in_reflectance": {"wavelength_nm": 410, "reflectance_percent": 45}, "interband_ε2": {"0.5 eV": 95, "0.75 eV": 50, "1 eV": 29, "1.25 eV": 28, "1.5 eV": 22, "2 eV": 11, "3 eV": 7.2, "5 eV": 5.1}, "plasmonic_quality_−ε1/ε2_at_633_nm": 1.2, "colour_CIELAB": {"L*": 87, "a*": -4, "b*": 15, "C*": 16}, "sunlight_absorbed_by_an_opaque_piece_percent": 28, "daylight_through_a_10_nm_film_percent": 37, "width_of_hyperbolic_range_eV": 0.0, "absorption_of_a_small_sphere_in_water_um2_per_um3": {"400 to 700 nm": 28, "700 to 1350 nm": 3.6}, "mean_interband_ε2_from_800_to_2500_nm": 40}, "ground_state": {"method": "r²SCAN", "program": "dft", "energy_above_hull_meV_per_atom": 98, "magnetic_order": "none"}, "notes_on_the_results": {"notes": ["The free electrons' plasma energy is 5.49 eV (6.4 across c and 3.1 along c). The plasmon is given for light polarised across c, where the crystal conducts best. With the transitions between bands, the lowest plasmon lies at 11.00 eV, where that polarisation's ε₁ rises through zero and ε₂, with the free electrons' part, is 0.86.", "Up to 8 eV, the mean ε₂ of the transitions between bands has a local peak of 8.3 at 3.3 eV. For light polarised across c, the ε₂ of the transitions between bands is already over 1 at 0.3 eV, the lowest energy that is looked at, so no onset is given. A clear window, in which it stays under 1 just above the plasmon, is looked for only where the plasmon lies under 5 eV.", "At 633 nm, depending on the polarisation, it reflects 76% across c and 70% along c, a contrast of 5 points by the unrounded values.", "The absorption of a small sphere of it in water has no strong, clear peak between 0.5 and 5 eV, but rises to 92 μm² per μm³ by 5 eV. The sphere's plasmon needs ε₁ near −3.5 and a small ε₂.", "From 2.85 eV to 3.24 eV, ε₁ is negative for one polarisation and positive for another, and that is the widest of several such stretches. But to count as hyperbolic it has to be larger in size than ε₂ in both, and no such range is 0.05 eV wide. Within that stretch it comes nearest at 2.96 eV, where ε is −3.3 + 6.5i across c and 0.79 + 8.0i along c."]}, "run_times": {"this_property": ["r²SCAN single point with independent-particle optics (10 atoms, 294 k-points, 147-point k-mesh for the optics, 150 bands, k·p interpolation between the k-points): 89 s on 4 vCPUs (AMD EPYC)."]}}